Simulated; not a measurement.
{"material": "amorphous Zr₀.₇Ti₀.₃O₁.₄₅N₀.₃₆ on Si", "family": "amorphous insulators on silicon, germanium and other cubic channels", "design": {"channel": "Si", "host": "Zr", "guest": "Ti", "share": 0.3, "nitrogen": 0.2}, "what": "one cell of amorphous Zr₀.₇Ti₀.₃O₁.₄₅N₀.₃₆", "formula": "Ti11Zr26N14O53", "method": "Quenched from the melt with the learned potential PET-MAD, which also gave the vibrations, and relaxed with its cell in r²SCAN (our DFT code). The gap with vibrations is from one snapshot, so its difference from the gap at rest is noisy. A gap is at Γ. It passes over one filled level for every 20 anions, and up to as many empty ones that are spread over fewer than ten atoms. The optical permittivity is from r²SCAN in VASP.", "check_against_measurements": {"summary": "This method failed its check, against internal photoemission from one group on 12 channels and photoemission from seven groups on silicon. Between channels, a change in the insulator's conduction edge over the channel's valence edge was 0.68 eV off (root mean square), where 0.5 was allowed and predicting no change gives 0.70. A change of insulator was 0.69 eV off for electrons, against 0.64, and 0.87 for holes, against 0.92. Without silica, both were about twice as far off as predicting no change. Against internal photoemission, the conduction edges of insulators other than silica lay 0.5 eV too low on silicon, on average, and 0.5 eV too high on germanium. Barriers for holes were 0.7 eV too high on average, and Al₂O₃'s and HfO₂'s on silicon 0.9 to 2.3 eV too high. Nine of the alloy channels weren't compared, SiGe among them. The channel's gap, which the barrier for electrons subtracts, is unchecked, as are the density, the permittivity and the bonds.", "properties": {}}, "caveats": ["By our own rule, a cell is partly crystallised if its cations' strongest Bragg peak is over half a perfect crystal's. Glassy ones have 0.15 to 0.4 of it, and some lie between.", "The hybrid's gaps of these glasses can miss those of real films by about 2 eV either way. Silica's is 9.9 eV against a measured 8.9 (Afanas'ev and Stesmans, 2000)."], "quench_ps": 14.4, "partly_crystallised": false, "density_g_cm3": 4.844, "optical_permittivity_zz": 5.233, "gap_ev": {"r2scan": 3.007, "hse06": 3.913, "dielectric_dependent_pbe0": 4.182, "dielectric_dependent_pbe0_with_vibrations": 3.954}, "cations": {"Ti": {"anions_around": 5.091, "median_bond_angstrom": 1.95}, "Zr": {"anions_around": 6.462, "median_bond_angstrom": 2.151}}, "largest_force_left_ev_angstrom": 0.052, "structure_from_learned_potential": {"lattice_angstrom": [[11.016, 0.0, 0.0], [0.0, 11.016, 0.0], [0.0, 0.0, 11.016]], "sites_fractional": [["N", 0.8083, 0.3162, 0.059], ["O", 0.7741, 0.1023, 0.7922], ["Zr", 0.9738, 0.3992, 0.9584], ["O", 0.8831, 0.7826, 0.8808], ["Ti", 0.42, 0.6818, 0.9939], ["Zr", 0.4261, 0.1766, 0.1227], ["O", 0.3546, 0.8309, 0.9], ["O", 0.1329, 0.4795, 0.0772], ["Zr", 0.5668, 0.9089, 0.098], ["O", 0.2967, 0.9197, 0.3925], ["O", 0.0926, 0.5415, 0.8513], ["O", 0.2594, 0.0686, 0.1248], ["Zr", 0.1361, 0.1621, 0.4615], ["O", 0.3808, 0.5325, 0.0675], ["O", 0.139, 0.9604, 0.948], ["Zr", 0.9014, 0.1828, 0.1691], ["Ti", 0.1266, 0.3574, 0.2052], ["N", 0.2276, 0.9266, 0.615], ["Zr", 0.0979, 0.6409, 0.1956], ["O", 0.7462, 0.2135, 0.276], ["Zr", 0.7803, 0.4372, 0.6613], ["O", 0.8158, 0.5022, 0.4635], ["Ti", 0.6527, 0.0839, 0.3421], ["Ti", 0.892, 0.6568, 0.5359], ["O", 0.6222, 0.4052, 0.5527], ["Zr", 0.9701, 0.4042, 0.4308], ["O", 0.1195, 0.7792, 0.7766], ["O", 0.7171, 0.8193, 0.151], ["Zr", 0.2848, 0.7286, 0.7044], ["O", 0.1588, 0.3549, 0.445], ["O", 0.7831, 0.965, 0.3471], ["Zr", 0.7901, 0.9192, 0.8004], ["O", 0.63, 0.4691, 0.2485], ["Ti", 0.6833, 0.3197, 0.8998], ["O", 0.9475, 0.7405, 0.2408], ["O", 0.2893, 0.3251, 0.2111], ["Zr", 0.4231, 0.47, 0.2412], ["Ti", 0.6705, 0.1111, 0.6366], ["O", 0.4821, 0.0521, 0.7113], ["O", 0.3139, 0.551, 0.6421], ["O", 0.8906, 0.5686, 0.9628], ["Ti", 0.8522, 0.8709, 0.216], ["Ti", 0.0299, 0.6864, 0.8924], ["N", 0.7038, 0.9392, 0.6234], ["Zr", 0.6351, 0.5618, 0.4251], ["O", 0.0083, 0.2413, 0.323], ["N", 0.402, 0.2961, 0.6391], ["Zr", 0.8683, 0.9564, 0.5168], ["N", 0.842, 0.6091, 0.6897], ["O", 0.4621, 0.0373, 0.981], ["N", 0.8146, 0.1375, 0.5541], ["N", 0.2594, 0.584, 0.2934], ["Zr", 0.2424, 0.8897, 0.0779], ["Zr", 0.3602, 0.7571, 0.318], ["O", 0.6546, 0.775, 0.7623], ["O", 0.5103, 0.8485, 0.4508], ["N", 0.561, 0.1132, 0.4854], ["O", 0.6082, 0.2438, 0.7672], ["O", 0.0449, 0.5609, 0.4952], ["Zr", 0.927, 0.1858, 0.7119], ["O", 0.5764, 0.6939, 0.9683], ["O", 0.244, 0.7173, 0.5026], ["O", 0.1232, 0.7237, 0.0273], ["Zr", 0.1649, 0.155, 0.9688], ["Zr", 0.5021, 0.9144, 0.8278], ["N", 0.74, 0.725, 0.4744], ["O", 0.0119, 0.479, 0.2637], ["O", 0.9081, 0.0061, 0.1325], ["O", 0.3289, 0.6192, 0.8575], ["O", 0.5019, 0.2803, 0.2685], ["Zr", 0.2586, 0.456, 0.9251], ["N", 0.5681, 0.2867, 0.0305], ["Ti", 0.666, 0.3268, 0.165], ["Ti", 0.6169, 0.784, 0.5768], ["O", 0.0144, 0.1208, 0.8594], ["Zr", 0.4803, 0.462, 0.6806], ["N", 0.5493, 0.0439, 0.2194], ["Zr", 0.234, 0.5273, 0.4735], ["O", 0.1847, 0.8065, 0.2356], ["O", 0.1289, 0.3272, 0.8771], ["O", 0.44, 0.8255, 0.6688], ["Zr", 0.4082, 0.9775, 0.5337], ["O", 0.4103, 0.4476, 0.4305], ["O", 0.989, 0.799, 0.5202], ["Zr", 0.4478, 0.2664, 0.4675], ["O", 0.9461, 0.967, 0.6933], ["O", 0.4995, 0.6363, 0.3171], ["O", 0.4156, 0.4026, 0.8413], ["N", 0.0524, 0.259, 0.0899], ["O", 0.8563, 0.3368, 0.8167], ["O", 0.0928, 0.1488, 0.6297], ["N", 0.4091, 0.8015, 0.1325], ["Ti", 0.1531, 0.8686, 0.4791], ["O", 0.9354, 0.3441, 0.6016], ["O", 0.2602, 0.1073, 0.8076], ["Zr", 0.7387, 0.6383, 0.8668], ["O", 0.0469, 0.0036, 0.4272], ["O", 0.5492, 0.6222, 0.5805], ["N", 0.6591, 0.4758, 0.8152], ["Zr", 0.1211, 0.9824, 0.7628], ["O", 0.6578, 0.9332, 0.9317], ["O", 0.3147, 0.1395, 0.4542], ["Zr", 0.4151, 0.2131, 0.8072], ["O", 0.3231, 0.2581, 0.9815]]}, "structure_after_r2scan": {"lattice_angstrom": [[10.74, -0.098, -0.087], [-0.098, 11.326, 0.07], [-0.087, 0.07, 11.112]], "sites_fractional": [["N", 0.8023, 0.3136, 0.062], ["O", 0.7595, 0.0933, 0.7723], ["Zr", 0.9781, 0.3953, 0.9528], ["O", 0.8795, 0.781, 0.8837], ["Ti", 0.4261, 0.689, 0.9938], ["Zr", 0.4249, 0.1894, 0.1259], ["O", 0.3427, 0.8385, 0.9189], ["O", 0.132, 0.4773, 0.075], ["Zr", 0.5649, 0.9267, 0.0906], ["O", 0.2954, 0.9195, 0.3886], ["O", 0.0989, 0.5408, 0.8514], ["O", 0.2575, 0.0684, 0.1219], ["Zr", 0.1208, 0.1607, 0.466], ["O", 0.3778, 0.5459, 0.0665], ["O", 0.1287, 0.9574, 0.9513], ["Zr", 0.9026, 0.1844, 0.1703], ["Ti", 0.1278, 0.3598, 0.2002], ["N", 0.2273, 0.9198, 0.6165], ["Zr", 0.0954, 0.6392, 0.1925], ["O", 0.7572, 0.2195, 0.2872], ["Zr", 0.7929, 0.4368, 0.6691], ["O", 0.8233, 0.5063, 0.4669], ["Ti", 0.6615, 0.087, 0.341], ["Ti", 0.9027, 0.6492, 0.5413], ["O", 0.6321, 0.4195, 0.5634], ["Zr", 0.9733, 0.405, 0.4294], ["O", 0.1221, 0.7745, 0.7762], ["O", 0.7258, 0.8418, 0.1226], ["Zr", 0.287, 0.7277, 0.6944], ["O", 0.1624, 0.3543, 0.4548], ["O", 0.7801, 0.9559, 0.3418], ["Zr", 0.7728, 0.9066, 0.7953], ["O", 0.6421, 0.4755, 0.2627], ["Ti", 0.6692, 0.3355, 0.9243], ["O", 0.9457, 0.7442, 0.2331], ["O", 0.2949, 0.3282, 0.2104], ["Zr", 0.4306, 0.4761, 0.2381], ["Ti", 0.6712, 0.0925, 0.6183], ["O", 0.4767, 0.0706, 0.6923], ["O", 0.3095, 0.5508, 0.643], ["O", 0.8955, 0.5631, 0.962], ["Ti", 0.8575, 0.8777, 0.2089], ["Ti", 0.0276, 0.6825, 0.888], ["N", 0.6924, 0.9312, 0.6134], ["Zr", 0.6373, 0.5638, 0.4326], ["O", 0.0126, 0.2461, 0.3202], ["N", 0.4153, 0.3068, 0.6316], ["Zr", 0.8643, 0.9353, 0.5119], ["N", 0.8708, 0.598, 0.6957], ["O", 0.4639, 0.0572, 0.9915], ["N", 0.8191, 0.1162, 0.54], ["N", 0.2624, 0.5832, 0.291], ["Zr", 0.2381, 0.8899, 0.0804], ["Zr", 0.3663, 0.7574, 0.3182], ["O", 0.6792, 0.7508, 0.7466], ["O", 0.5025, 0.8403, 0.4533], ["N", 0.5548, 0.1122, 0.4729], ["O", 0.5879, 0.2297, 0.8361], ["O", 0.0526, 0.5565, 0.4937], ["Zr", 0.9199, 0.1773, 0.7087], ["O", 0.587, 0.677, 0.9731], ["O", 0.2484, 0.7165, 0.4988], ["O", 0.1203, 0.7189, 0.0245], ["Zr", 0.1631, 0.1508, 0.9699], ["Zr", 0.4489, 0.9597, 0.8332], ["N", 0.7434, 0.7222, 0.4868], ["O", 0.0123, 0.4762, 0.2618], ["O", 0.9214, 0.0142, 0.1379], ["O", 0.3427, 0.6301, 0.8531], ["O", 0.5103, 0.2841, 0.2797], ["Zr", 0.2615, 0.4676, 0.9233], ["N", 0.555, 0.3298, 0.0598], ["Ti", 0.6703, 0.337, 0.1854], ["Ti", 0.6137, 0.776, 0.5828], ["O", 0.0152, 0.1151, 0.8533], ["Zr", 0.4847, 0.4709, 0.6794], ["N", 0.5594, 0.0587, 0.2124], ["Zr", 0.2413, 0.5263, 0.4719], ["O", 0.1872, 0.7991, 0.233], ["O", 0.1321, 0.3261, 0.8749], ["O", 0.4429, 0.8344, 0.6849], ["Zr", 0.4111, 0.9747, 0.529], ["O", 0.4182, 0.4467, 0.4253], ["O", 0.9939, 0.7932, 0.5186], ["Zr", 0.4366, 0.2624, 0.4589], ["O", 0.9366, 0.9518, 0.6947], ["O", 0.506, 0.6374, 0.3142], ["O", 0.407, 0.4072, 0.8349], ["N", 0.0541, 0.26, 0.0865], ["O", 0.858, 0.3272, 0.8161], ["O", 0.0914, 0.136, 0.6358], ["N", 0.4186, 0.8103, 0.1358], ["Ti", 0.1558, 0.8678, 0.4769], ["O", 0.9279, 0.3272, 0.5917], ["O", 0.2767, 0.0821, 0.8195], ["Zr", 0.74, 0.6327, 0.8725], ["O", 0.0446, 0.999, 0.4279], ["O", 0.5326, 0.6248, 0.575], ["N", 0.6599, 0.4742, 0.8113], ["Zr", 0.114, 0.9716, 0.7656], ["O", 0.6203, 0.9225, 0.9039], ["O", 0.3021, 0.1361, 0.4573], ["Zr", 0.4048, 0.2269, 0.7956], ["O", 0.3244, 0.2548, 0.9777]]}, "run_times": ["r²SCAN and HSE06 on the channel's crystal in our DFT code (8 atoms): 26 s on 16 vCPUs (Intel Xeon).", "melt, quench and vibrations of the glass with PET-MAD, 6 runs (104 atoms): 1,707 to 2,319 s each on 4 vCPUs (AMD EPYC).", "r²SCAN relaxation of the glass in our DFT code, 6 runs (104 atoms): 176 to 435 s each on 16 vCPUs (AMD EPYC, Intel Xeon).", "levels of the glass in our DFT code, once with HSE06 and twice with dielectric-dependent PBE0, 6 runs (104 atoms): 239 to 404 s each on 16 vCPUs (AMD EPYC, Intel Xeon).", "melt and quench of the insulator on the channel with PET-MAD, 10 runs (215 atoms): 553 to 1,482 s each on 16 vCPUs (AMD EPYC, Intel Xeon).", "r²SCAN relaxation of the stack in our DFT code, 10 runs (215 atoms): 117 to 419 s each on 16 vCPUs (AMD EPYC, Intel Xeon)."]}